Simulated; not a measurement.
{"formula": "K3Pm2SmTe6", "space_group": "C2/m", "property": "relaxed structure and formation energy", "method": {"name": "r²SCAN+rVV10", "program": "our DFT code"}, "notes": ["A learned potential took the relaxation's first steps, and DFT finished it. No distortion of lower symmetry was looked for, except any that an order of spins or orbitals brings, so the crystal may be unstable against one.", "The values with spin–orbit coupling rest on a further run, with no atom moved. All the others leave it out. In our tests on six compounds, our DFT code and VASP differed by 0.01 eV per atom on average in the coupling's effect on the formation energy.", "The hull is built from a list of measured and predicted phases of these elements, in the same method. Most of those were relaxed by a learned potential and then loosely by DFT, which in a few left the potential's cell as it was.", "The density takes Pm's mass number as 145.", "A label such as K1 counts that element's sites, in the structure's order.", "The formation energy is relative to bcc K, double hcp Pm, rhombohedral Sm and trigonal Te.", "Our list of phases has no other structure of this formula, so none was compared.", "Pm and Sm are calculated as trivalent, with their 4f electrons held in the core, so those moments and levels are left out. Their PAW files are pslibrary's, regenerated with an added f projector that was set by agreement with VASP.", "Holding 4f in the core leaves false steps in formation energy from one lanthanide to the next. The energy above the hull mostly cancels these steps. A frozen 4f shell overstates the lanthanides' contraction. In our r²SCAN tests against measured cells, insulators' volumes were typically 2% too large with Pr or Nd and 1 to 2% too small with Dy to Tm, against 0.5% too large with Y, La or Lu. Sm's empty 4f level may really lie below the conduction band, and narrow the gap.", "Promethium has no stable isotope, so this crystal is radioactive.", "The gap in r²SCAN+rVV10 is typically 20 to 30% too narrow, by our tests.", "With spin–orbit coupling a gap in r²SCAN+rVV10 is usually too narrow, so it needn't be nearer the real one than the gap without.", "Its values with spin–orbit coupling are our DFT code's without it, plus the changes that VASP finds in r²SCAN, since our DFT code can't add it with our PAW files that hold 4f electrons in the core."], "values": {"formation_energy_eV_per_atom": -1.674, "energy_above_hull_meV_per_atom": 0, "band_gap_eV": 1.5, "gap_is_direct": false, "least_direct_gap_eV": 2.06, "density_g_per_cm3": 5.04, "volume_Å3_per_atom": 36.29, "magnetic_order_without_4f_moments": "none", "formation_energy_with_spin_orbit_eV_per_atom": -1.66, "band_gap_with_spin_orbit_eV": 1.2, "least_direct_gap_with_spin_orbit_eV": 1.94, "dimensions_of_bonding": 3, "is_polar": false, "nearest_neighbours_Å": {"Sm–Te": 3.15, "Pm–Te": 3.16, "K–Te": 3.48}, "neighbours": {"K1": "6 Te (4 at 3.49 and 2 at 3.50 Å) [KTe₆ octahedron, angles 81 to 99°]", "K2": "6 Te (2 at 3.48 and 4 at 3.49 Å) [KTe₆ octahedron, angles 81 to 99°]", "Pm": "6 Te at 3.16 Å [PmTe₆ octahedron]", "Sm": "6 Te at 3.15 Å [SmTe₆ octahedron]", "Te1": "1 Sm at 3.15 Å, 2 Pm at 3.16 Å and 3 K (2 at 3.49 and 1 at 3.50 Å)", "Te2": "1 Sm at 3.15 Å, 2 Pm at 3.16 Å and 3 K (1 at 3.48 and 2 at 3.49 Å)"}, "lowest_mixture_of_other_formulas": [{"formula": "KPmTe2", "space_group": "R-3m", "share_of_atoms": 0.667, "formation_energy_eV_per_atom": -1.674, "structure_is_by_analogy": true}, {"formula": "KSmTe2", "space_group": "R-3m", "share_of_atoms": 0.333, "formation_energy_eV_per_atom": -1.673, "structure_is_from": "the Materials Project"}], "energy_above_that_mixture_meV_per_atom": 0}, "structure": {"cell": {"a": 7.875, "b": 13.64, "c": 8.523, "beta": 107.94}, "sites": [["K", "2a", 0, 0, 0], ["K", "4g", 0, 0.3329, 0], ["Pm", "4h", 0, 0.1666, 0.5], ["Sm", "2d", 0, 0.5, 0.5], ["Te", "4i", 0.2404, 0, 0.7167], ["Te", "8j", 0.2381, 0.334, 0.7166]], "relaxed_in": "r²SCAN+rVV10", "before_relaxation": {"source": "a calculated one from the Alexandria database", "space_group": "C2/m", "cell": {"a": 7.94, "b": 13.753, "c": 8.671, "beta": 107.77}, "sites": [["K", "2a", 0, 0, 0], ["K", "4g", 0, 0.3328, 0], ["Pm", "4h", 0, 0.1666, 0.5], ["Sm", "2d", 0, 0.5, 0.5], ["Te", "4i", 0.239, 0, 0.7133], ["Te", "8j", 0.2371, 0.3339, 0.7131]]}}, "notes_on_the_results": {"notes": ["Through its 6 Te, Pm shares edges with 3 Pm and 3 Sm. Through its 6 Te, Sm shares edges with 6 Pm. That count leaves out K.", "No moments survive from a start with parallel spins.", "The band gap is indirect, from Γ to the zone-boundary point k = (0.5, 0.5, −0.5). The least direct gap lies at a point near k = (0, 0.84, 0). Here k is in the reciprocal axes of the conventional cell.", "In VASP's r²SCAN, the gap with spin–orbit coupling is 1.24 eV, against 1.54 eV without it. Its band edges weren't searched for again with spin–orbit coupling, so its gap with that may be too wide."], "on_the_method": {"known_error": "On compounds with a large volume per atom in our tests, it missed measured formation enthalpies by 0.06 eV per atom and volumes by 1.7% on average. Its competing phases and elements may have used any of our builds. Put on one zero, their energies agreed within 0.13 meV per atom in nine of ten, but about one magnetic run in fifty ended in another state."}}, "run_times": {"relaxation_and_ground_state": ["The learned potential PET-OMat, first guess at the structure, which DFT may not use (12 atoms): 8 s on 4 vCPUs (AMD EPYC).", "Our DFT code, r²SCAN+rVV10 single point (12 atoms, 3×3×3 k-mesh, spin-polarised): 46 s on 4 vCPUs (Intel Xeon).", "Our DFT code, r²SCAN+rVV10 relaxation, 2 runs (12 atoms): 15 s (100 k-points, 2 steps) and 17 s (3×3×3 k-mesh, 6 steps) on 16 vCPUs (Intel Xeon).", "Our DFT code, r²SCAN+rVV10 single point with band energies, 3 runs (12 atoms, 3×3×3 k-mesh): from 10 s (bands at 52 k-points) to 27 s (bands at 81 k-points) on 16 vCPUs (Intel Xeon), summing to 56 s."]}}